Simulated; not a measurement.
{"formula": "Zr2Au3", "space_group": "I4/mmm", "property": "relaxed structure and formation energy", "method": {"name": "r²SCAN", "program": "our DFT code", "known_error": "On alloys and other crystals with few anions or none in our tests, it missed measured formation enthalpies by 0.05 eV per atom and volumes by 1.5% on average. Its competing phases and elements may have used any of our builds. Put on one zero, their energies agreed within 0.13 meV per atom in nine of ten, but about one magnetic run in fifty ended in another state."}, "notes": ["A learned potential took the relaxation's first steps, and DFT finished it. No distortion of lower symmetry was looked for, except any that an order of spins or orbitals brings, so the crystal may be unstable against one.", "The values with spin–orbit coupling rest on a further run, with no atom moved and the spins started along c. All the others leave it out. In our tests on six compounds, our DFT code and VASP differed by 0.01 eV per atom on average in the coupling's effect on the formation energy.", "The hull is built from a list of measured and predicted phases of these elements, in the same method. Most of those were relaxed by a learned potential and then loosely by DFT, which in a few left the potential's cell as it was.", "In our tests the cohesive energies of 22 transition metals missed by 0.4 eV per atom on average, and a compound carries its elements' errors in proportion.", "The states at the Fermi level are averaged over about 0.1 eV.", "A label such as Au1 counts that element's sites, in the structure's order.", "The formation energy is relative to ω-Zr (lower in r²SCAN than its usual form) and fcc Au.", "Our list of phases has no other structure of this formula, so none was compared."], "caution": "Some of these results are doubtful; see the notes after them.", "values": {"formation_energy_eV_per_atom": -0.586, "energy_above_hull_meV_per_atom": 64, "cohesive_energy_eV_per_atom": 4.92, "band_gap_eV": 0.0, "states_at_fermi_level_per_eV_per_atom": 0.62, "unenhanced_sommerfeld_coefficient_mJ_per_K2_per_mol_of_atoms": 1.45, "density_g_per_cm3": 13.3, "volume_Å3_per_atom": 19.3, "magnetic_order": "antiferromagnetic", "kind_of_order_is_decided_in_this_method": false, "net_moment_μB_per_formula_unit": 0.0, "formation_energy_with_spin_orbit_eV_per_atom": -0.619, "band_gap_with_spin_orbit_eV": 0.0, "states_at_fermi_level_with_spin_orbit_per_eV_per_atom": 0.63, "dimensions_of_bonding": 3, "is_polar": false, "nearest_neighbours_Å": {"Zr–Au": 2.89}, "neighbours": {"Zr": "9 Au (4 at 2.89, 1 at 2.97 and 4 at 3.00 Å) and 5 Zr (1 at 3.31 and 4 at 3.53 Å)", "Au1": "8 Zr at 3.00 Å and 6 Au (2 at 3.10 and 4 at 3.53 Å)", "Au2": "5 Zr (4 at 2.89 and 1 at 2.97 Å) and 5 Au (4 at 2.93 and 1 at 3.10 Å)"}, "lowest_mixture_of_other_formulas": [{"formula": "Zr7Au10", "space_group": "Cmce", "share_of_atoms": 0.85, "formation_energy_eV_per_atom": -0.652, "structure_is_by_analogy": true}, {"formula": "ZrAu2", "space_group": "I4/mmm", "share_of_atoms": 0.15, "formation_energy_eV_per_atom": -0.637, "structure_is_from": "the Materials Project"}], "energy_above_that_mixture_meV_per_atom": 64}, "structure": {"cell": {"a": 3.533, "c": 15.464}, "sites": [["Zr", "4e", 0, 0, 0.393], ["Au", "2a", 0, 0, 0], ["Au", "4e", 0, 0, 0.2008]], "relaxed_in": "r²SCAN", "before_relaxation": {"source": "a calculated one from the Alexandria database", "space_group": "I4/mmm", "cell": {"a": 3.548, "c": 15.65}, "sites": [["Zr", "4e", 0, 0, 0.3933], ["Au", "2a", 0, 0, 0], ["Au", "4e", 0, 0, 0.2005]]}}, "notes_on_the_results": {"notes": ["The magnetic order is undecided, since the lowest states are too close to rank with confidence. DFT often gives a metal weak moments that the real one lacks, so this one's may not be real."]}, "run_times": {"relaxation_and_ground_state": ["The learned potential PET-MAD, first guess at the structure, which DFT may not use (5 atoms): 9 s on 4 vCPUs (Intel Xeon).", "Our DFT code, r²SCAN single point, 12 runs: from 5 s (5 atoms, 100 k-points, spin-polarised) to 46 s (10 atoms, 200 k-points, spin-polarised, light settings) on 4 vCPUs (Intel Xeon), summing to 4.0 min.", "Our DFT code, r²SCAN single point, 3 runs (10 atoms, spin-polarised): from 13 s to 59 s (both of those: 288 k-points, light settings) on 16 vCPUs (Intel Xeon), summing to 85 s.", "Our DFT code, r²SCAN relaxation, 2 runs (512 k-points, spin-polarised, 5 steps): 13 s (5 atoms) and 25 s (10 atoms) on 16 vCPUs (Intel Xeon).", "Our DFT code, r²SCAN single point with band energies (10 atoms, 512 k-points, bands at 130 k-points, spin-polarised): 21 s on 16 vCPUs (Intel Xeon).", "Our DFT code, r²SCAN single point with density of states (10 atoms, 98 k-points, 784-point k-mesh for the density of states, spin-polarised): 16 s on 16 vCPUs (Intel Xeon).", "Our DFT code, r²SCAN+SOC single point with density of states (10 atoms, 98 k-points, 784-point k-mesh for the density of states): 50 s on 16 vCPUs (Intel Xeon).", "Together these used 73 vCPU-minutes."]}}